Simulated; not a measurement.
{"formula": "ZrTeS", "space_group": "Pm", "property": "plasma frequency and Fermi velocity", "method": {"name": "r²SCAN+rVV10", "program": "The DFT code and BoltzTraP2 26.3.1", "known_error": "In our tests on 28 metals, its plasma frequencies missed the measured ones by 13% in the median and were mostly too high, most of all in the magnets Fe and FeSn, at 1.7 and 2.6 times the measured."}, "notes": ["BoltzTraP2 interpolated the bands from 998 irreducible k-points. The sums over the Fermi surface are at 300 K, without spin–orbit coupling. The plasma frequency is Drude's, unscreened. All electrons are taken to have one mean free path λ, which isn't calculated. Correlations that make electrons heavier are left out."], "caution": "The crystal's structure or ground state is in some doubt; see the notes after the results.", "structure": {"cell": {"a": 6.621, "b": 3.428, "c": 6.828, "beta": 103.5}, "sites": [["Zr", "1a", 0, 0, 0], ["Zr", "1a", 0.4769, 0, 0.9999], ["Te", "1a", 0.6532, 0, 0.6384], ["Te", "1b", 0.1673, 0.5, 0.7103], ["S", "1b", 0.2842, 0.5, 0.1926], ["S", "1b", 0.7717, 0.5, 0.1372]], "relaxed_in": "r²SCAN+rVV10", "starting_structure": "a calculated one from the Alexandria database"}, "values": {"plasma_frequency_eV": 2.91, "rms_fermi_velocity_1e5_m_per_s": 3.98, "resistivity_times_mean_free_path_1e-16_ohm_m2": 27.4, "lowest_plasma_frequency_eV": 0.68, "highest_plasma_frequency_eV": 4.31, "resistivity_times_mean_free_path_along_best_axis_1e-16_ohm_m2": 14.3, "resistivity_times_mean_free_path_along_worst_axis_1e-16_ohm_m2": 204}, "ground_state": {"method": "r²SCAN+rVV10", "program": "dft", "energy_above_hull_meV_per_atom": 134, "magnetic_order": "none"}, "notes_on_the_results": {"notes": ["The plasma frequency is 4.31 eV along b, 2.54 along a and 0.68 normal to the ab plane, with a root mean square of 2.91. On their own k-mesh, these sums have 0.52 states per eV and atom at the Fermi level.", "The resistivity times λ is 14.3 × 10⁻¹⁶ Ω m² along b, 28.6 at 2° from a and 204 at 2° from the normal to the ab plane, with a harmonic mean of 27.4.", "The remaining notes are on the crystal's structure and ground state.", "The crystal's relaxation began in space group P1 with 6 atoms in the primitive cell, and ended within 0.03 Å of the higher symmetry of space group Pm.", "Another structure of this formula, one built by analogy with a form of TiTeS, in space group P3m1, lies 127 meV per atom below the crystal."]}, "run_times": {"this_property": ["r²SCAN+rVV10 single point with band energies, 5 runs (6 atoms, 294 k-points): from 9 s (bands at 138 k-points) to 27 s (bands at 998 k-points) on 16 vCPUs (Intel Xeon), summing to 92 s.", "BoltzTraP2, band interpolation and Boltzmann transport, 3 runs (6 atoms, 3 bands): from 3 s (138 irreducible k-points) to 5 s (998 irreducible k-points) on 4 vCPUs (Intel Xeon), summing to 11 s.", "Together these used 25 vCPU-minutes."]}}